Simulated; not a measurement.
{"formula": "Ra2SrPoO6", "space_group": "R-3", "property": "spin–orbit splittings at the band edges", "method": {"name": "r²SCAN with spin–orbit coupling", "program": "dft", "known_error": "In our tests on 11 semiconductors with no atom heavier than tellurium, r²SCAN's split-off energies were typically 5% under the measured ones (in Carrier and Wei, arXiv:cond-mat/0403409), while its gaps are usually too narrow, and its spin splittings have had only one test against measurement (Sakano et al., arXiv:1205.3005)."}, "notes": ["The bands, and so the gap, were made self-consistent with spin–orbit coupling, with no atom moved.", "The crystal has an inversion, which with time reversal keeps every level twofold, so no band's spins are split.", "Coordinates of k are in the reciprocal axes of the conventional cell.", "The remaining notes are on the crystal's structure and ground state.", "Nearly all the compounds of Po and Ra from which the hull is built are copies of like elements' compounds, so a missing competing phase is likelier than usual."], "caution": "The crystal's structure or ground state is in some doubt; see the notes after the results.", "structure": {"cell": {"a": 6.293, "c": 15.25}, "sites": [["Ra", "6c", 0, 0, 0.2509], ["Sr", "3a", 0, 0, 0], ["Po", "3b", 0, 0, 0.5], ["O", "18f", 0.03, 0.4736, 0.244]], "relaxed_in": "r²SCAN", "starting_structure": "a guess, made by putting other elements into another crystal's structure, with its cell estimated from like compounds, by learned potentials and a fit to DFT's volumes"}, "values": {"r²SCAN_gap_without_the_coupling_eV": 2.33, "r²SCAN_gap_with_the_coupling_eV": 2.36, "valence_top_at": "zone-boundary point k = (0, 0.5, 1)", "conduction_bottom_at": "Γ", "valence_spin_splitting_meV": 0, "valence_spin_splitting_coefficient_α_eV_Å": 0, "conduction_spin_splitting_meV": 0, "conduction_spin_splitting_coefficient_α_eV_Å": 0}, "ground_state": {"method": "r²SCAN", "program": "dft", "energy_above_hull_meV_per_atom": 0, "magnetic_order": "none"}, "notes_on_the_results": {"notes": ["Without the coupling, neither edge is a threefold level that lies clear of the other bands, so no split-off energy is given.", "The remaining notes are on the crystal's structure and ground state.", "Spin–orbit coupling narrows the gap in r²SCAN little, if at all. In our tests on such compounds of Pb, Bi or Po, that gap was typically 20 to 30% narrower than HSE06's, which may itself be too wide."]}, "run_times": {"this_property": ["r²SCAN+SOC single point with band energies (10 atoms, 4×4×4 k-mesh, with a search for the band edges over many further k-points): 92 s on 16 vCPUs (Intel Xeon)."]}}